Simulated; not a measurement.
{"series": "Ions by the loss of X from ScCp2X, in the gas", "what_changes": "the ligand X", "about": "These values are gathered from the members' own records, and the series may have further members that aren't given here. A pair of members is compared in the methods that have both. The methods disagree on it if two put it in opposite orders, each by more than any stated margin, and it's otherwise too close to tell if one is within that margin. Signs are counted likewise. A percentage is null where the mean size is within the margin. Agreement between methods doesn't show that they're right.", "quantities": [{"quantity": "the threshold at 0 K of dissociative attachment, with the electron on what is lost, in eV", "methods_and_checks": ["A threshold is the least energy that an electron has to bring for the parts at rest, with no barrier or resonance calculated, and a negative one means that the step gives out energy. Single points in PySCF, in a triple-zeta basis with diffuse functions (quadruple zeta for CCSD(T)), on ωB97X-D3(BJ) structures, with a shared spin–orbit shift and, unless the value is vertical, zero-point energy. A member may never have been made. Each ion has the lowest form that any start reached. Other isomers weren't searched for, and may lie lower. Thresholds of attachment aren't checked against measurements."], "members": [{"member": "e⁻ + ScCp3 → ScCp2 + Cp⁻ (X = Cp)", "ωB97M-V": 1.21, "PBE0-D3(BJ)": 1.17, "r²SCAN-D4": 1.24, "B2GP-PLYP-D3(BJ)": 1.45}, {"member": "e⁻ + ScCp2H → ScCp2 + H⁻ (X = H)", "ωB97M-V": 2.09, "PBE0-D3(BJ)": 2.13, "r²SCAN-D4": 2.13, "B2GP-PLYP-D3(BJ)": 2.41}, {"member": "e⁻ + ScCp2(SiH3) → ScCp2 + SiH3⁻ (X = SiH3, silyl)", "ωB97M-V": 1.01, "PBE0-D3(BJ)": 1.1, "r²SCAN-D4": 1.07, "B2GP-PLYP-D3(BJ)": 1.37}, {"member": "e⁻ + ScCp2Br → ScCp2 + Br⁻ (X = Br)", "ωB97M-V": 1.03, "PBE0-D3(BJ)": 1.07, "r²SCAN-D4": 1.11, "B2GP-PLYP-D3(BJ)": 1.33}, {"member": "e⁻ + ScCp2(SH) → ScCp2 + SH⁻ (X = SH, sulfanyl)", "ωB97M-V": 1.52, "PBE0-D3(BJ)": 1.59, "r²SCAN-D4": 1.63, "B2GP-PLYP-D3(BJ)": 1.83}], "agreement": {"margin": 0.05, "all methods": {"on_each_member's_sign": {"agree": 5, "disagree": 0}, "on_each_pair's_order": {"agree": 9, "disagree": 0, "too_close_to_tell": 1}}, "PBE0-D3(BJ) against ωB97M-V": {"on_each_member's_sign": {"agree": 5, "disagree": 0}, "on_each_pair's_order": {"agree": 9, "disagree": 0, "too_close_to_tell": 1}, "mean_difference": 0.04, "mean_absolute_difference_as_percent_of_the_mean_size": 4.1, "mean_absolute_difference_in_changes_between_members_as_percent_of_their_mean_size": 10.9}, "r²SCAN-D4 against ωB97M-V": {"on_each_member's_sign": {"agree": 5, "disagree": 0}, "on_each_pair's_order": {"agree": 9, "disagree": 0, "too_close_to_tell": 1}, "mean_difference": 0.064, "mean_absolute_difference_as_percent_of_the_mean_size": 4.7, "mean_absolute_difference_in_changes_between_members_as_percent_of_their_mean_size": 7.5}, "B2GP-PLYP-D3(BJ) against ωB97M-V": {"on_each_member's_sign": {"agree": 5, "disagree": 0}, "on_each_pair's_order": {"agree": 9, "disagree": 0, "too_close_to_tell": 1}, "mean_difference": 0.306, "mean_absolute_difference_as_percent_of_the_mean_size": 22.3, "mean_absolute_difference_in_changes_between_members_as_percent_of_their_mean_size": 9.8}}}, {"quantity": "the threshold at 0 K of dissociative ionisation, in eV", "methods_and_checks": ["A threshold is the least energy that an electron has to bring for the parts at rest, with no barrier or resonance calculated, and a negative one means that the step gives out energy. Single points in PySCF, in a triple-zeta basis with diffuse functions (quadruple zeta for CCSD(T)), on ωB97X-D3(BJ) structures, with a shared spin–orbit shift and, unless the value is vertical, zero-point energy. A member may never have been made. Each ion has the lowest form that any start reached. Other isomers weren't searched for, and may lie lower. The check that follows covers only the members that are marked as within it. On 16 measured thresholds of dissociative ionisation (of halomethanes, three hydrides and three carbonyls), ωB97M-V is off by a mean of 0.25 eV (2.1%), which passes the limit of 3% that was set beforehand, as do its trends."], "members": [{"member": "e⁻ + ScCp3 → ScCp2⁺ + Cp + 2 e⁻ (X = Cp)", "ωB97M-V": 8.18, "PBE0-D3(BJ)": 8.07, "r²SCAN-D4": 8.11, "B2GP-PLYP-D3(BJ)": 8.33}, {"member": "e⁻ + ScCp2H → ScCp2⁺ + H + 2 e⁻ (X = H)", "ωB97M-V": 8.05, "PBE0-D3(BJ)": 7.88, "r²SCAN-D4": 7.98, "B2GP-PLYP-D3(BJ)": 7.96}, {"member": "e⁻ + ScCp2(SiH3) → ScCp2⁺ + SiH3 + 2 e⁻ (X = SiH3, silyl)", "ωB97M-V": 7.65, "PBE0-D3(BJ)": 7.58, "r²SCAN-D4": 7.51, "B2GP-PLYP-D3(BJ)": 7.65}, {"member": "e⁻ + ScCp2Br → ScCp2⁺ + Br + 2 e⁻ (X = Br)", "ωB97M-V": 9.45, "PBE0-D3(BJ)": 9.49, "r²SCAN-D4": 9.61, "B2GP-PLYP-D3(BJ)": 9.6}, {"member": "e⁻ + ScCp2(SH) → ScCp2⁺ + SH + 2 e⁻ (X = SH, sulfanyl)", "ωB97M-V": 8.97, "PBE0-D3(BJ)": 8.94, "r²SCAN-D4": 9.01, "B2GP-PLYP-D3(BJ)": 9.05}], "agreement": {"margin": 0.05, "all methods": {"on_each_member's_sign": {"agree": 5, "disagree": 0}, "on_each_pair's_order": {"agree": 10, "disagree": 0}}, "PBE0-D3(BJ) against ωB97M-V": {"on_each_member's_sign": {"agree": 5, "disagree": 0}, "on_each_pair's_order": {"agree": 10, "disagree": 0}, "mean_difference": -0.068, "mean_absolute_difference_as_percent_of_the_mean_size": 1.0, "mean_absolute_difference_in_changes_between_members_as_percent_of_their_mean_size": 11.1}, "r²SCAN-D4 against ωB97M-V": {"on_each_member's_sign": {"agree": 5, "disagree": 0}, "on_each_pair's_order": {"agree": 10, "disagree": 0}, "mean_difference": -0.016, "mean_absolute_difference_as_percent_of_the_mean_size": 1.1, "mean_absolute_difference_in_changes_between_members_as_percent_of_their_mean_size": 15.7}, "B2GP-PLYP-D3(BJ) against ωB97M-V": {"on_each_member's_sign": {"agree": 5, "disagree": 0}, "on_each_pair's_order": {"agree": 10, "disagree": 0}, "mean_difference": 0.058, "mean_absolute_difference_as_percent_of_the_mean_size": 1.1, "mean_absolute_difference_in_changes_between_members_as_percent_of_their_mean_size": 13.9}}}, {"quantity": "the threshold at 0 K of dissociative attachment, with the electron on what remains, in eV", "methods_and_checks": ["A threshold is the least energy that an electron has to bring for the parts at rest, with no barrier or resonance calculated, and a negative one means that the step gives out energy. Single points in PySCF, in a triple-zeta basis with diffuse functions (quadruple zeta for CCSD(T)), on ωB97X-D3(BJ) structures, with a shared spin–orbit shift and, unless the value is vertical, zero-point energy. A member may never have been made. Each ion has the lowest form that any start reached. Other isomers weren't searched for, and may lie lower. Thresholds of attachment aren't checked against measurements."], "members": [{"member": "e⁻ + ScCp3 → ScCp2⁻ + Cp (X = Cp)", "note": "The singlet of ScCp2⁻ lies too close to its triplet to be sure of its spin.", "ωB97M-V": 3.14, "PBE0-D3(BJ)": 2.82, "r²SCAN-D4": 2.71, "B2GP-PLYP-D3(BJ)": 3.35}, {"member": "e⁻ + ScCp2H → ScCp2⁻ + H (X = H)", "note": "The singlet of ScCp2⁻ lies too close to its triplet to be sure of its spin.", "ωB97M-V": 3.01, "PBE0-D3(BJ)": 2.64, "r²SCAN-D4": 2.59, "B2GP-PLYP-D3(BJ)": 2.98}, {"member": "e⁻ + ScCp2(SiH3) → ScCp2⁻ + SiH3 (X = SiH3, silyl)", "note": "The singlet of ScCp2⁻ lies too close to its triplet to be sure of its spin.", "ωB97M-V": 2.61, "PBE0-D3(BJ)": 2.34, "r²SCAN-D4": 2.12, "B2GP-PLYP-D3(BJ)": 2.67}, {"member": "e⁻ + ScCp2Br → ScCp2⁻ + Br (X = Br)", "note": "The singlet of ScCp2⁻ lies too close to its triplet to be sure of its spin.", "ωB97M-V": 4.41, "PBE0-D3(BJ)": 4.25, "r²SCAN-D4": 4.21, "B2GP-PLYP-D3(BJ)": 4.62}, {"member": "e⁻ + ScCp2(SH) → ScCp2⁻ + SH (X = SH, sulfanyl)", "note": "The singlet of ScCp2⁻ lies too close to its triplet to be sure of its spin.", "ωB97M-V": 3.94, "PBE0-D3(BJ)": 3.7, "r²SCAN-D4": 3.61, "B2GP-PLYP-D3(BJ)": 4.07}], "agreement": {"margin": 0.05, "all methods": {"on_each_member's_sign": {"agree": 5, "disagree": 0}, "on_each_pair's_order": {"agree": 10, "disagree": 0}}, "PBE0-D3(BJ) against ωB97M-V": {"on_each_member's_sign": {"agree": 5, "disagree": 0}, "on_each_pair's_order": {"agree": 10, "disagree": 0}, "mean_difference": -0.272, "mean_absolute_difference_as_percent_of_the_mean_size": 7.9, "mean_absolute_difference_in_changes_between_members_as_percent_of_their_mean_size": 11.0}, "r²SCAN-D4 against ωB97M-V": {"on_each_member's_sign": {"agree": 5, "disagree": 0}, "on_each_pair's_order": {"agree": 10, "disagree": 0}, "mean_difference": -0.374, "mean_absolute_difference_as_percent_of_the_mean_size": 10.9, "mean_absolute_difference_in_changes_between_members_as_percent_of_their_mean_size": 15.0}, "B2GP-PLYP-D3(BJ) against ωB97M-V": {"on_each_member's_sign": {"agree": 5, "disagree": 0}, "on_each_pair's_order": {"agree": 10, "disagree": 0}, "mean_difference": 0.116, "mean_absolute_difference_as_percent_of_the_mean_size": 3.7, "mean_absolute_difference_in_changes_between_members_as_percent_of_their_mean_size": 13.9}}}]}